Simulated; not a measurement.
{"formula": "Ti10VSb5", "space_group": "I422", "property": "electric field gradients and quadrupole couplings", "method": {"name": "r²SCAN", "program": "dft", "known_error": "In our tests on 74 crystals, none a known magnet or with a U, 83 quadrupole couplings lay typically 10% from the measured ones, but small ones can be far off, and in four salts with nearly degenerate d orbitals Fe's Mössbauer splittings were mostly 1.6 to 3 times too large."}, "notes": ["The gradients are for atoms at rest. Vzz is the tensor's principal value of largest size. A coupling is the size of eQVzz/h, for the isotope's tabulated quadrupole moment Q (Stone, IAEA, INDC(NDS)-0833, 2021). A site's number counts its element's sites in the structure's order.", "Spin–orbit coupling is left out, which can move the gradients at and beside Sb. In our tests it moved some heavy elements' by next to nothing, and Bi's in Bi₂Se₃ by over half.", "The gradients are those of the magnetic state, whose order, uneven filling of the orbitals or slight distortion can give a site a gradient or an asymmetry that the structure's symmetry forbids. Where it makes a site's atoms differ, the largest is given. An NQR line leaves out the hyperfine field of that order, which would split it.", "The remaining notes are on the crystal's structure and ground state.", "r²SCAN can give a metal moments that are too large, or that the real one lacks, and can choose the wrong order."], "caution": "Some of these results are doubtful; see the notes after them.", "values": {"sites": {"Ti1": {"Vzz_1e21_V_per_m2": -2.92, "asymmetry": 0.46, "isotope": "49Ti", "quadrupole_coupling_size_MHz": 17.5, "highest_NQR_line_MHz": 3.66}, "Ti2": {"Vzz_1e21_V_per_m2": -2.53, "asymmetry": 0.19, "isotope": "49Ti", "quadrupole_coupling_size_MHz": 15.1, "highest_NQR_line_MHz": 3.22}, "V": {"Vzz_1e21_V_per_m2": 1.97, "asymmetry": 0.01, "isotope": "51V", "quadrupole_coupling_size_MHz": 2.48, "highest_NQR_line_MHz": 0.531}, "Sb1": {"Vzz_1e21_V_per_m2": -8.95, "asymmetry": 0.0, "Vzz_axis": "along c (towards a neighbouring V)", "isotope": "121Sb", "quadrupole_coupling_size_MHz": 118, "highest_NQR_line_MHz": 35.3}, "Sb2": {"Vzz_1e21_V_per_m2": 13.2, "asymmetry": 0.8, "Vzz_axis": "at 62° to its shortest bond (to Ti)", "isotope": "121Sb", "quadrupole_coupling_size_MHz": 173, "highest_NQR_line_MHz": 47.3}}}, "structure": {"cell": {"a": 10.499, "c": 5.284}, "sites": [["Ti", "4c", 0, 0.5, 0], ["Ti", "16k", 0.076, 0.2188, 0.2347], ["V", "2a", 0, 0, 0], ["Sb", "2b", 0, 0, 0.5], ["Sb", "8j", 0.1629, 0.6629, 0.25]], "relaxed_in": "r²SCAN", "starting_structure": "a guess, made by putting other elements into another crystal's structure, and relaxing or resizing it with learned potentials"}, "ground_state": {"method": "r²SCAN", "program": "dft", "energy_above_hull_meV_per_atom": 3, "magnetic_order": "antiferromagnetic"}, "notes_on_the_results": {"notes": ["By Löwdin's projections, Sb1's p orbital along the axis of Vzz holds 1.31 electrons, and the two across it 1.30 each on average; Sb2's p orbital along the axis of Vzz holds 1.27 electrons, and the two across it 1.32 each on average. These counts move charge from anions to cations, so they compare only between sites with like neighbours, and to about 0.03 electron. In our tests an imbalance of under 0.2 electron followed the gradient poorly.", "At Ti1, Ti2 and V, a coarser mesh of k-points may change the gradient by up to a quarter, or by 0.04 × 10²¹ V/m² where it is small.", "Where the asymmetry is near 1, Vzz's sign and axis say little."]}, "run_times": {"this_property": ["r²SCAN single point with electric field gradients, 2 runs (32 atoms, spin-polarised): 12 min (100 k-points) and 14 min (175 k-points) on 16 vCPUs (Intel Xeon).", "r²SCAN single point (32 atoms, 175 k-points, spin-polarised): 20 min on 16 vCPUs (Intel Xeon).", "Together these used 12 vCPU-hours."]}}